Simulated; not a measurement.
{"formula": "Ti3Ni4Al2", "space_group": "P-3m1", "property": "plasma frequency and Fermi velocity", "method": {"name": "r²SCAN", "program": "The DFT code and BoltzTraP2 26.3.1", "known_error": "In our tests on 28 metals, its plasma frequencies missed the measured ones by 13% in the median and were mostly too high, most of all in the magnets Fe and FeSn, at 1.7 and 2.6 times the measured."}, "notes": ["BoltzTraP2 interpolated the bands from 1504 irreducible k-points. The sums over the Fermi surface are at 300 K, without spin–orbit coupling. The plasma frequency is Drude's, unscreened. All electrons are taken to have one mean free path λ, which isn't calculated. Correlations that make electrons heavier are left out."], "structure": {"cell": {"a": 4.132, "c": 7.881}, "sites": [["Ti", "1a", 0, 0, 0], ["Ti", "2d", "1/3", "2/3", 0.4202], ["Ni", "2c", 0, 0, 0.335], ["Ni", "2d", "1/3", "2/3", 0.093], ["Al", "2d", "1/3", "2/3", 0.7827]], "relaxed_in": "r²SCAN", "starting_structure": "a calculated one from the Alexandria database"}, "values": {"plasma_frequency_eV": 2.29, "rms_fermi_velocity_1e5_m_per_s": 1.68, "resistivity_times_mean_free_path_1e-16_ohm_m2": 17.4, "lowest_plasma_frequency_eV": 2.28, "highest_plasma_frequency_eV": 2.31, "resistivity_times_mean_free_path_along_best_axis_1e-16_ohm_m2": 16.7, "resistivity_times_mean_free_path_along_worst_axis_1e-16_ohm_m2": 18.8}, "ground_state": {"method": "r²SCAN", "program": "dft", "energy_above_hull_meV_per_atom": 26, "magnetic_order": "none"}, "notes_on_the_results": {"notes": ["The plasma frequency is 2.28 eV in the ab plane and 2.31 along c, with a root mean square of 2.29. On their own k-mesh, these sums have 0.92 states per eV and atom at the Fermi level.", "The resistivity times λ is 16.7 × 10⁻¹⁶ Ω m² in the ab plane and 18.8 along c, with a harmonic mean of 17.4."]}, "run_times": {"this_property": ["r²SCAN single point with band energies (9 atoms, 450 k-points, bands at 84 k-points): 16 s on 4 vCPUs (AMD EPYC).", "r²SCAN single point with band energies, 7 runs (9 atoms, 450 k-points): from 10 s (bands at 214 k-points) to 22 s (bands at 752 k-points) on 16 vCPUs (AMD EPYC), summing to 1.8 min.", "BoltzTraP2, band interpolation and Boltzmann transport, 4 runs (9 atoms): from 4 s (5 bands, 84 irreducible k-points) to 16 s (6 bands, 1,504 irreducible k-points) on 4 vCPUs (AMD EPYC), summing to 29 s.", "Together these used 31 vCPU-minutes."]}}